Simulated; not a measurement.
{"formula": "FeNiRhZn", "space_group": "F-43m", "property": "optical response and colour of a metal", "method": {"name": "r²SCAN", "program": "dft", "known_error": "In our tests on 21 metals, its reflectance near 633 nm missed the measured one by 4 percentage points in the median, but by 19 to 28 in copper, TiN and AuAl₂, and in an earlier test by 38 in VN."}, "notes": ["The spectrum is that of independent particles, without local fields or spin–orbit coupling. The free electrons' damping isn't calculated, but taken as 0.1 eV. The transitions between bands are smeared by 0.1 eV, and their lifetimes, which would smooth peaks and dips, are left out.", "A reflectance is a flat surface's at normal incidence, and the colour is that of its mirror reflection in daylight. They and ε are means over polarisations. The film is free-standing and has that mean ε, and the sunlight is AM1.5G. The sphere is far smaller than the wavelength, and a value for a range is a mean over photon energy. The dip is the lowest clear local minimum from 390 to 750 nm, and its place is only rough.", "These are the figures of the magnetic order that is given, and can change much with that order. The plasma energy and colour can be far off if the moments are false.", "The lowest plasmon is taken as the first energy at which ε₁ rises through zero with an ε₂ under 2, or under 5 if that zero is sharp. The strongest peak of energy loss can lie far higher. Over 8 eV ε₁ often grazes zero, so the plasmon can be many eV wide, and another zero could have counted. Its energy hasn't been tested against measurement.", "The remaining notes are on the crystal's structure and ground state.", "r²SCAN puts the magnetic metals Cr, Fe and Co too low in energy beside many of their compounds, so one that has been made can seem unstable, most of all where that element is among its competing phases.", "r²SCAN can give a metal moments that are too large, or that the real one lacks, and can choose the wrong order."], "structure": {"cell": {"a": 5.851}, "sites": [["Fe", "4a", 0, 0, 0], ["Ni", "4c", 0.25, 0.25, 0.25], ["Rh", "4d", 0.75, 0.75, 0.75], ["Zn", "4b", 0.5, 0.5, 0.5]], "relaxed_in": "r²SCAN", "starting_structure": "a calculated one from the Alexandria database"}, "values": {"unscreened_plasma_energy_of_free_electrons_eV": 5.62, "lowest_plasmon_eV": 14.64, "interband_onset_eV": null, "reflectance_percent": {"450 nm": 67, "550 nm": 60, "633 nm": 53, "650 nm": 53}, "permittivity_at_633_nm": {"ε1": 6.8, "ε2": 24}, "dip_in_reflectance": {"wavelength_nm": 690, "reflectance_percent": 52}, "interband_ε2": {"0.5 eV": 36, "0.75 eV": 13, "1 eV": 12, "1.25 eV": 22, "1.5 eV": 26, "2 eV": 24, "3 eV": 14, "5 eV": 6.4}, "colour_CIELAB": {"L*": 81, "a*": -2, "b*": -6, "C*": 6}, "sunlight_absorbed_by_an_opaque_piece_percent": 39, "daylight_through_a_10_nm_film_percent": 15, "absorption_of_a_small_sphere_in_water_um2_per_um3": {"400 to 700 nm": 11, "700 to 1350 nm": 5.9}, "mean_interband_ε2_from_800_to_2500_nm": 19}, "ground_state": {"method": "r²SCAN", "program": "dft", "energy_above_hull_meV_per_atom": 26, "magnetic_order": "ferromagnetic"}, "notes_on_the_results": {"notes": ["The mean ε₁ first rises through zero at 1.08 eV, but with an ε₂ of 17 that is too damped to count as a plasmon. The lowest zero that is sharp, or has little loss, is the plasmon at 14.64 eV.", "Up to 8 eV, the mean ε₂ of the transitions between bands has a local peak of 30 at 2.2 eV. It is already over 1 at 0.3 eV, the lowest energy that is looked at, so no onset is given. A clear window, in which it stays under 1 just above the plasmon, is looked for only where the plasmon lies under 5 eV.", "Between 0.5 and 5 eV, a small sphere of it in water absorbs with its most prominent peak at 1.04 eV, where its cross-section for each volume is 7.1 μm² per μm³ and ε is −3.3 + 16i. By 5 eV that cross-section has risen further, to 76. The sphere's plasmon needs ε₁ near −3.5 and a small ε₂."]}, "run_times": {"this_property": ["r²SCAN single point with independent-particle optics (4 atoms, 16×16×16 k-mesh, 68 bands, k·p interpolation between the k-points, spin-polarised): 98 s on 4 vCPUs (AMD EPYC)."]}}